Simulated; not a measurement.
{"formula": "VOF3", "space_group": "P2_1/c", "property": "electric field gradients and quadrupole couplings", "method": {"name": "r²SCAN+rVV10", "program": "dft", "known_error": "In our tests on 74 crystals, 83 quadrupole couplings of various elements lay typically 10% from the measured ones, and within 25% four times in five, though small ones can be far off."}, "notes": ["The gradients are for atoms at rest. Vzz is the tensor's principal value of largest size. A coupling is the size of eQVzz/h, for the isotope's tabulated quadrupole moment Q (Stone, IAEA, INDC(NDS)-0833, 2021). A site's number counts its element's sites in the structure's order.", "The remaining notes are on the crystal's structure and ground state.", "In our tests on thirteen oxides of pentavalent V, the gap in r²SCAN was from 13% narrower than the measured one to 30% wider, and more often wider."], "caution": "Some of these results are doubtful; see the notes after them.", "values": {"sites": {"V": {"Vzz_1e21_V_per_m2": -4.01, "asymmetry": 0.77, "Vzz_axis": "at 18° to its shortest bond (to O)", "isotope": "51V", "quadrupole_coupling_size_MHz": 5.04, "highest_NQR_line_MHz": 1.01}, "O": {"Vzz_1e21_V_per_m2": -2.3, "asymmetry": 0.82, "isotope": "17O", "quadrupole_coupling_size_MHz": 1.43, "highest_NQR_line_MHz": 0.389}, "F1": {"Vzz_1e21_V_per_m2": 9.1, "asymmetry": 0.57}, "F2": {"Vzz_1e21_V_per_m2": -8.63, "asymmetry": 0.83}, "F3": {"Vzz_1e21_V_per_m2": -7.7, "asymmetry": 0.9}}}, "structure": {"cell": {"a": 5.484, "b": 4.991, "c": 9.255, "beta": 91.19}, "sites": [["V", "4e", 0.1745, 0.0836, 0.3758], ["O", "4e", 0.3029, 0.1664, 0.9406], ["F", "4e", 0.0478, 0.2066, 0.2102], ["F", "4e", 0.1537, 0.6365, 0.0458], ["F", "4e", 0.4105, 0.6105, 0.8146]], "relaxed_in": "r²SCAN+rVV10", "starting_structure": "a measured one from the Crystallography Open Database"}, "ground_state": {"method": "r²SCAN+rVV10", "program": "dft", "energy_above_hull_meV_per_atom": 0, "magnetic_order": "none"}, "notes_on_the_results": {"notes": ["By Löwdin's projections, V's d orbitals hold 3.10 electrons, and dxy + dx²−y² − (dxz + dyz)/2 − dz² is −0.46, with z along the axis of Vzz. These counts move charge from anions to cations, so they compare only between sites with like neighbours, and to about 0.03 electron. A positive imbalance makes Vzz more positive, but uneven p orbitals, which aren't counted, often outweigh it.", "Where the asymmetry is near 1, Vzz's sign and axis say little."]}, "run_times": {"this_property": ["r²SCAN+rVV10 single point with electric field gradients (20 atoms, 150 k-points): 12 s on 16 vCPUs (Intel Xeon).", "r²SCAN+rVV10 single point (20 atoms, 150 k-points): 15 s on 16 vCPUs (AMD EPYC).", "Together these used 7.2 vCPU-minutes."]}}